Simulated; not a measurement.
{"step": "HI* → H* + I*", "covered_by": "CO*, 14 in the cell, or 12.5 a nm²", "face": "Mo(110)", "about": "Part of a network of reactions for the thermal atomic layer deposition of Mo on itself. The slab was cut from the crystal at rev-vdW-DF2's lattice (a = 3.149 Å), and is 6.7 Å thick, with its lowest 50% of atoms held. In rev-vdW-DF2's tests of this slab with Cl, CO and an adatom, a finer k-mesh than the energies' moved an energy of adsorption by up to 0.03 eV (1.5%), a wider cell (where the site was the same) by 0.02 eV (0.8%), and more held layers by 0.02 eV (0.9%), where the percentages are of those energies' mean size. ", "method": "Plane-wave PAW DFT in our DFT code. rev-vdW-DF2 made the structures and vibrations, from starts that learned potentials proposed, and r²SCAN+rVV10, optB88-vdW and RPBE are single points on those structures. optB88-vdW is close kin to rev-vdW-DF2, so their agreement shows little. RPBE has no dispersion, so it binds large fragments too weakly, to the slab and to each other. A star marks what is adsorbed. Energies are electronic, with no zero-point energy unless they say so. PET-MAD ran with D3 dispersion. The slab is Mo64, with its lowest 32 atoms held, in a cell of 1.12 nm² by 22.5 Å, with a dipole correction. Its k-mesh is 2×2 shifted for structures and 3×3 for energies, which are extrapolated from a Gaussian smearing of 0.2 eV. Each energy had a search for lower electronic states. rev-vdW-DF2's also tested for a magnet, and the other methods have spin only where it found one. In a bond or a structure the slab's atoms are marked (s) and the layer's (l), and z is from the slab's highest atom under the layer alone. Atoms count as bonded within 1.22 times the sum of their covalent radii plus 0.1 Å, and hollows of different stacking aren't told apart. Wavenumbers are with the slab held still, so by the reduced mass the stretch of a bond to one of its atoms is too low, by up to about half where that atom is much the lighter. The layer is held still too, so the stretch of a heavy atom's bond to one of its light atoms can be several times too low. The layer's copies are spectators, and whatever the equation names is added to them. Every structure has that same count, which stay whole on the slab but are arranged anew, and its energy is taken against the layer alone, as its own search arranged it, which needn't be the lowest way. What is added can squeeze the spectators into the rest of a small cell, which can cost more than on a wide face at this coverage. Only a metal atom that is added, bare or in a complex, may bond to spectators, and not if one of its ligands is their like. Any other bond to one counts as another species, and so as another step. Whether such a layer would form, or last at a process's temperature, isn't tested here. Each reactant and product is at its lowest found, in a cell of its own with the whole layer.", "the_layer_alone_in_rev-vdW-DF2": {"copies_by_their_bonds": {"C to 1 Mo": 6, "C to 2 Mo": 4, "C to 3 Mo": 4}}, "search": "The learned potential PET-MAD began 18 scans and 40 guesses with the bonds half made, tried tops in 80 further arrangements of the spectators, and refined the lowest. A further search put DFT's top on the clean face among the spectators. DFT tried only the lowest few paths, and a lower one may exist. Moves between sites, of the spectators too, are taken to be faster than the step.", "known_errors": ["Against 15 barriers of small molecules on Ru, Rh, Ir and NiAl, derived from measurements (three are those of functionals that match molecular beams, one of them RPBE), the mean absolute error was 0.41 eV (46% of the mean size) in rev-vdW-DF2, 0.50 (55%) in r²SCAN+rVV10, 0.35 (39%) in optB88-vdW and 0.16 (18%) in RPBE. On average rev-vdW-DF2 put the 7 from the gas 0.56 eV (77%) too low, the 5 splittings on the surface 0.29 eV (31%) too low and the 3 recombinations 0.28 eV (22%) too high. In rev-vdW-DF2, 29 differences between them of over 0.2 eV (0.87 on average) were 58% off, and 86% had the right sign. So rev-vdW-DF2 missed our pass mark (0.2 eV and 25%, with differences under 50% off and 85% right in sign). RPBE met it. Trends between faces are barely tested. No measured case had a halogen, a precursor or a large ligand, or was on Mo or a silicide.", "That check is of clean faces. Among spectators only two values were checked, water's binding among O on Ru and CO's barrier to burning among O on Rh (with 0.44 of a layer, against the measured 0.5), and the mean absolute error was 0.18 eV (20% of the mean size) in rev-vdW-DF2, 0.33 (37%) in r²SCAN+rVV10, 0.18 (21%) in optB88-vdW and 0.27 (30%) in RPBE. These are too few for a pass.", "A lower arrangement may exist. A fragment that is no step's reactant has seldom had such a start.", "Of 161 random states and tops on covered faces, a search twice as long from another seed found one lower by over 0.1 eV for 29 (18%), by 1.12 eV at most, and only a higher one for 25. It found one for 1 of the 2 that had none.", "In 14 random cases with no spin in the narrower cells, VASP's r²SCAN+rVV10 gave the saddles' heights over their two ends within 0.008 eV of this program's on average (1.0% of their mean size), and 0.04 eV at worst."], "outcome": "The top is a saddle that was converged on DFT's forces, with a negative curvature along its mode. DFT relaxations from its two sides gave the structures before and after it. Those could stop at 0.05 eV/Å, so either may be a shelf and no true minimum. The saddle's mode hardly changes the reacting I–H distance, so it's mainly another motion, such as a turn, a slide or an approach to the slab.", "top_above_the_reactants_eV": {"covered": {"rev-vdW-DF2": 0.68, "r²SCAN+rVV10": 0.38, "optB88-vdW": 0.92, "RPBE": 2.04, "range": "1.66 eV, 165% of their mean size (0.54 eV without RPBE)"}, "clean": {"rev-vdW-DF2": 0.02, "r²SCAN+rVV10": 0.01, "optB88-vdW": 0.03, "RPBE": 0.04}}, "top_above_the_free_molecule_eV": {"covered": {"rev-vdW-DF2": 0.54, "r²SCAN+rVV10": 0.23, "optB88-vdW": 0.71, "RPBE": 2.1, "range": "1.87 eV, 209% of their mean size (0.48 eV without RPBE)", "signs": "agree"}, "clean": {"rev-vdW-DF2": -0.89, "r²SCAN+rVV10": -0.99, "optB88-vdW": -0.86, "RPBE": -0.27}}, "top_above_the_products_eV": {"covered": {"rev-vdW-DF2": 1.98, "r²SCAN+rVV10": 2.35, "optB88-vdW": 1.75, "RPBE": 1.68, "range": "0.67 eV, 35% of their mean size (0.60 eV without RPBE)"}, "clean": {"rev-vdW-DF2": 2.46, "r²SCAN+rVV10": 2.68, "optB88-vdW": 2.46, "RPBE": 2.41}}, "reaction_energy_eV": {"covered": {"rev-vdW-DF2": -1.29, "r²SCAN+rVV10": -1.97, "optB88-vdW": -0.83, "RPBE": 0.35, "range": "2.32 eV, 209% of their mean size (1.14 eV without RPBE)", "signs": "differ, but only by RPBE's"}, "clean": {"rev-vdW-DF2": -2.44, "r²SCAN+rVV10": -2.66, "optB88-vdW": -2.44, "RPBE": -2.37}}, "rise_of_the_top_from_the_clean_face_eV": {"rev-vdW-DF2": 1.43, "r²SCAN+rVV10": 1.22, "optB88-vdW": 1.57, "RPBE": 2.37, "range": "1.15 eV, 70% of their mean size (0.35 eV without RPBE)", "signs": "agree"}, "rates": {"about": "By transition-state theory, at kT/h over the highest in free energy of the top and the two sides, with no tunnelling, diffusion or count of equivalent paths. Where two fragments meet, a constant is per site, and is to be multiplied by both coverages. The adsorbate's atoms vibrate harmonically on a rigid slab, with imaginary modes and those under 50 cm⁻¹ raised to that, which understates the entropy of what is loosely bound. They leave out the layer's own vibrations and the entropy of its arrangements.", "°C": [200, 300, 400], "forward": {"rev-vdW-DF2_zero_point_change_to_the_top_eV": 0.0, "rev-vdW-DF2_prefactor_over_the_top_at_300_°C_per_s": "2.2e+11", "log10_rate_constant_per_s": {"rev-vdW-DF2": [4.1, 5.4, 6.2], "r²SCAN+rVV10": [7.3, 8.0, 8.5], "optB88-vdW": [1.6, 3.3, 4.5], "RPBE": [-10.3, -6.6, -3.9], "range": [17.6, 14.6, 12.4], "range_without_RPBE": [5.7, 4.7, 4.0]}}, "backward": {"rev-vdW-DF2_zero_point_change_to_the_top_eV": -0.06, "rev-vdW-DF2_prefactor_over_the_top_at_300_°C_per_s": "5.8e+13", "log10_rate_constant_per_s": {"rev-vdW-DF2": [-6.8, -3.1, -0.5], "r²SCAN+rVV10": [-10.8, -6.4, -3.3], "optB88-vdW": [-4.3, -1.1, 1.2], "RPBE": [-3.7, -0.5, 1.7], "range": [7.1, 5.9, 5.0], "range_without_RPBE": [6.5, 5.3, 4.5]}}, "from_the_gas": {"about": "Of an ideal gas that is trapped at every collision, and then either leaves or takes this step, on 15 sites a nm². It assumes a free way to where the path begins, which may be a ready hole in the layer, so the real chance may be orders of magnitude lower.", "collisions_per_site_and_s_at_10_Pa": [7100.0, 6500.0, 6000.0], "log10_chance_per_collision_if_the_way_in_is_free": {"rev-vdW-DF2": [-8.5, -7.3, -6.5], "r²SCAN+rVV10": [-5.2, -4.7, -4.2], "optB88-vdW": [-10.3, -8.8, -7.8], "RPBE": [-25.2, -21.1, -18.2], "range": [20.0, 16.4, 14.0], "range_without_RPBE": [5.1, 4.1, 3.6]}}}, "in_rev-vdW-DF2": {"apart": {"HI*": "it lies clear of the slab", "H*": "H to 3 Mo", "I*": "I to 3 Mo"}, "along_the_path": {"before": {"eV_against_the_top_on_the_structures_mesh": -0.35, "parting_I1–H2_Å": 1.66, "bonded": "I to 1 Mo"}, "top": {"eV_against_the_top_on_the_structures_mesh": 0.0, "parting_I1–H2_Å": 1.66, "bonded": "I to 1 Mo"}, "after": {"eV_against_the_top_on_the_structures_mesh": -1.92, "parting_I1–H2_Å": 2.97, "bonded": "I to 3 Mo; H to 3 Mo"}}, "at_the_top": {"bonds_to_the_slab_Å": {"I1–Mo(s)": [2.99]}, "own_bonds_Å": {"I1–H2": 1.66}, "bader_charge_e": 0.21, "bader_charges_e": {"I1": 0.24, "H2": -0.03}, "work_function_eV": {"the_layer_alone": 6.69, "with_it": 6.58}, "wavenumbers_cm-1": "501i 60 65 107 353 1931", "to_the_nearest_spectators_Å": ["H2–C(l) 2.39", "H2–C(l) 2.65", "I1–O(l) 2.99"], "structure_Å": "I1 0.00 0.00 2.95; H2 -0.16 1.55 2.36; Mo(s) 0.23 0.37 -0.01; C(l) -1.33 3.54 1.75; C(l) 1.35 3.62 1.71; O(l) 2.62 1.44 2.86"}}, "notes": ["HI* is bound differently on the clean face (I to 2 Mo), so the two faces' values are of unlike states.", "On the clean face, the saddle's mode hardly changes the reacting I–H distance, so it's mainly another motion, such as a turn, a slide or an approach to the slab."], "doubts": ["Some of these results are doubtful; see the notes after them."], "notes_on_the_results": {"doubts": ["In rev-vdW-DF2 1 of 5 starts of HI* on the clean face didn't stay as they were. The lowest of those became H* + I*, 2.49 eV below the given state, which may be short-lived."]}, "run_times": ["a search for a fragment's layers with the learned potential PET-MAD (104 atoms): 2,762 s on 16 vCPUs (AMD EPYC).", "anneals by molecular dynamics, and relaxations with a learned potential, and not DFT (92 atoms): 118 s on one shared H100.", "relaxations with a learned potential, and not DFT (92 atoms): 1 s on one shared H100.", "rev-vdW-DF2 relaxation of a slab in our DFT code, 4 runs (92 atoms): 68 to 89 s each on 16 vCPUs (AMD EPYC).", "rev-vdW-DF2 single point on a slab in our DFT code, with a search for lower electronic states, 3 runs (92 to 94 atoms): 21 to 409 s each on 16 vCPUs (AMD EPYC).", "a search for a fragment's poses with the learned potential PET-MAD (66 atoms): 102 s on 16 vCPUs (AMD EPYC).", "a search for a step's saddles with the learned potential PET-MAD, 3 runs (66 to 94 atoms): 617 to 2,604 s each on 16 vCPUs (AMD EPYC, Intel Xeon).", "a search for a fragment's poses among spectators with the learned potential PET-MAD (94 atoms): 381 s on 16 vCPUs (AMD EPYC).", "rev-vdW-DF2 search for a saddle and its ends in our DFT code, with the learned potential PET-MAD choosing the steps (94 atoms): 1,076 s on 16 vCPUs (Intel Xeon).", "r²SCAN+rVV10 single point on a slab in our DFT code, with a search for lower electronic states, 2 runs (92 to 94 atoms): 138 to 139 s each on 16 vCPUs (AMD EPYC).", "optB88-vdW single point on a slab in our DFT code, with a search for lower electronic states, 2 runs (92 to 94 atoms): 37 to 137 s each on 16 vCPUs (AMD EPYC, Intel Xeon).", "RPBE single point on a slab in our DFT code, with a search for lower electronic states, 2 runs (92 to 94 atoms): 37 to 116 s each on 16 vCPUs (AMD EPYC, Intel Xeon).", "rev-vdW-DF2 force constants of an adsorbate by finite differences in our DFT code (94 atoms): 251 s on 16 vCPUs (Intel Xeon)."]}